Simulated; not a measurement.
{"formula": "URh5Zn2", "space_group": "I4/mmm", "property": "electric field gradients and quadrupole couplings", "method": {"name": "r²SCAN", "program": "dft", "known_error": "In our tests on 74 crystals, none a known magnet or with a U, 83 quadrupole couplings lay typically 10% from the measured ones, but small ones can be far off, and in four salts with nearly degenerate d orbitals Fe's Mössbauer splittings were mostly 1.6 to 3 times too large."}, "notes": ["The gradients are for atoms at rest. Vzz is the tensor's principal value of largest size. A coupling is the size of eQVzz/h, for the isotope's tabulated quadrupole moment Q (Stone, IAEA, INDC(NDS)-0833, 2021). A site's number counts its element's sites in the structure's order.", "Spin–orbit coupling is left out, which can move the gradients at and beside U. In our tests it moved some heavy elements' by next to nothing, and Bi's in Bi₂Se₃ by over half.", "The gradients are those of the magnetic state, whose order, uneven filling of the orbitals or slight distortion can give a site a gradient or an asymmetry that the structure's symmetry forbids. Where it makes a site's atoms differ, the largest is given. An NQR line leaves out the hyperfine field of that order, which would split it.", "The remaining notes are on the crystal's structure and ground state.", "DFT can miss strong correlation in the 5f bands of uranium, so the real states at the Fermi level may be quite different.", "The magnetic orders were compared without spin–orbit coupling, which is strong on Rh, and can change which is lowest."], "caution": "Some of these results are doubtful; see the notes after them.", "structure": {"cell": {"a": 4.101, "c": 13.885}, "sites": [["U", "2a", 0, 0, 0], ["Rh", "2b", 0, 0, 0.5], ["Rh", "8g", 0, 0.5, 0.1337], ["Zn", "4e", 0, 0, 0.2506]], "relaxed_in": "r²SCAN", "starting_structure": "a calculated one from the Alexandria database"}, "values": {"sites": {"U": {"Vzz_1e21_V_per_m2": null}, "Rh1": {"Vzz_1e21_V_per_m2": -6.72, "asymmetry": 0.0}, "Rh2": {"Vzz_1e21_V_per_m2": -5.74, "asymmetry": 0.15}, "Zn": {"Vzz_1e21_V_per_m2": -0.87, "asymmetry": 0.0, "Vzz_axis": "along c", "isotope": "67Zn", "quadrupole_coupling_size_MHz": 2.57, "highest_NQR_line_MHz": 0.77}}}, "ground_state": {"method": "r²SCAN", "program": "dft", "energy_above_hull_meV_per_atom": 0, "magnetic_order": "ferrimagnetic", "kind_of_order_is_decided_in_this_method": false}, "notes_on_the_results": {"notes": ["In 10²¹ V/m², Vzz comes out as +0.84 (asymmetry 0.00) at U. That isn't given as a value, since the f shell may be partly filled, and this calculation can't be relied on for which of its orbitals are filled.", "At Rh1 and Rh2, a coarser mesh of k-points may change the gradient by up to a quarter, or by 0.04 × 10²¹ V/m² where it is small.", "The remaining notes are on the crystal's structure and ground state.", "The magnetic order is undecided, since the lowest states are too close to rank with confidence. DFT often gives a metal weak moments that the real one lacks, so this one's may not be real."]}, "run_times": {"this_property": ["r²SCAN single point with electric field gradients, 2 runs (8 atoms, spin-polarised): 44 s (1,728 k-points) and 93 s (3,200 k-points) on 16 vCPUs (Intel Xeon)."]}}